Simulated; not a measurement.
{"formula": "SrScSi4N7", "space_group": "P6_3mc", "property": "dielectric response", "method": {"name": "r²SCAN perturbation theory, at 0 K", "program": "dft", "known_error": "In our tests against measurements, in r²SCAN, electronic permittivities under 5, in transition metals' compounds, were typically 10% off (4 crystals), and static ones under 20 were 4% off (85, mostly measured at room temperature)."}, "notes": ["The indices and the reflectance, at normal incidence, hold well below the gap and above the vibrations, and the polarisability is by Clausius and Mossotti's relation. A single permittivity is a mean over directions, and the single index and the reflectance follow from the mean electronic permittivity. The principal indices are listed lowest first, and the birefringence is their spread.", "Tensors have x along a and y in the plane of a and b, and a Born tensor is that of the atom at its site's listed position, with a row for each direction of the field. An element's sites are numbered in the structure's order.", "The listed frequencies are harmonic, at Γ and transverse, with each degenerate set given once. Stability away from Γ wasn't calculated.", "The static permittivity is for a cell that keeps its shape, so it leaves out any part from a piezoelectric strain.", "The remaining notes are on the crystal's structure and ground state.", "The gap in r²SCAN is typically 20 to 30% too narrow, by our tests."], "caution": "Some of these results are doubtful; see the notes after them.", "structure": {"cell": {"a": 5.898, "c": 9.603}, "sites": [["Sr", "2b", "1/3", "2/3", 0], ["Sc", "2b", "1/3", "2/3", 0.3727], ["Si", "2a", 0, 0, 0.4463], ["Si", "6c", 0.1737, 0.8263, 0.6826], ["N", "2a", 0, 0, 0.2546], ["N", "6c", 0.1572, 0.8428, 0.5051], ["N", "6c", 0.4921, 0.5079, 0.7393]], "relaxed_in": "r²SCAN", "starting_structure": "a calculated one from the Materials Cloud three-dimensional crystals database, as copied in the data set Massive Atomic Diversity"}, "values": {"static_permittivity": 14.2, "electronic_permittivity": 4.91, "ionic_permittivity": 9.25, "refractive_index": 2.22, "principal_refractive_indices": [2.215, 2.215, 2.217], "birefringence": 0.003, "reflectance_below_the_gap": 0.143, "electronic_polarisability_Å3_per_formula_unit": 19.5, "static_permittivity_tensor": [[14.4, 0, 0], [0, 14.4, 0], [0, 0, 13.7]], "electronic_permittivity_tensor": [[4.91, 0, 0], [0, 4.91, 0], [0, 0, 4.92]], "born_charges_e": [{"site": "Sr", "mean": 2.54}, {"site": "Sc", "mean": 4.07, "tensor": [[4.04, 0, 0], [0, 4.04, 0], [0, 0, 4.12]]}, {"site": "Si1", "mean": 3.3, "tensor": [[3.28, 0, 0], [0, 3.28, 0], [0, 0, 3.34]]}, {"site": "Si2", "mean": 3.19, "tensor": [[3.23, -0.03, 0.18], [-0.03, 3.2, -0.1], [0.31, -0.18, 3.13]]}, {"site": "N1", "mean": -2.65, "tensor": [[-2.52, 0, 0], [0, -2.52, 0], [0, 0, -2.9]]}, {"site": "N2", "mean": -2.83, "tensor": [[-2.98, 0.51, -0.08], [0.51, -2.4, 0.04], [0.03, -0.02, -3.11]]}, {"site": "N3", "mean": -2.78, "tensor": [[-2.94, -0.05, -0.47], [-0.05, -3.01, 0.27], [-0.42, 0.24, -2.39]]}], "infrared_active_frequencies_cm-1": [127, 133, 221, 271, 301, 355, 410, 444, 451, 532, 593, 627, 631, 713, 746, 802, 812, 826, 919, 949, 983], "permittivity_that_each_adds": [2.34, 1.08, 0.02, 0.88, 0.55, 0.29, 1.16, 0.1, 0.49, 0.03, 0.08, 0.37, 0.01, 0.31, 0.06, 0.26, 0.7, 0.0, 0.33, 0.08, 0.14], "other_optical_frequencies_cm-1": [98, 106, 126, 155, 156, 210, 279, 283, 306, 316, 343, 348, 400, 436, 482, 532, 539, 601, 677, 724, 770, 814, 830, 871, 872, 902, 904, 949, 1053], "highest_polar_longitudinal_frequency_cm-1": 1064}, "ground_state": {"method": "r²SCAN", "program": "dft", "energy_above_hull_meV_per_atom": 0, "magnetic_order": "none"}, "notes_on_the_results": {"notes": ["The k-mesh may be coarse for the vibrations. It wasn't refined further, since a small error in their forces would change the static permittivity by under 4%.", "Of the 9.25 that the ions add to the mean permittivity, 2.34 comes from the vibration at 127 cm⁻¹ (kinetic energy 73% Sr, 13% N and 11% Si), 1.16 from that at 410 cm⁻¹ (63% N and 32% Si) and 1.08 from that at 133 cm⁻¹ (74% Sr, 13% N and 11% Si). The polar vibrations' mean frequency, weighted by what each adds and taken over inverse squares, is 196 cm⁻¹.", "The lowest optical vibration's kinetic energy is 81% N and 19% Si, and the highest one's 74% N and 26% Si."]}, "run_times": {"this_property": ["r²SCAN DFPT Γ-point phonons, permittivity and Born charges with their ground state (26 atoms, 48 k-points, 48-point k-mesh for the density and further k-points of its own for the field's response): 65 s on 16 vCPUs (AMD EPYC)."]}}